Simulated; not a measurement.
{"series": "The resistance that guests add to the Σ3 (111)[1-10] symmetric tilt boundary of W (bcc)", "what_changes": "the guest", "about": "These values are gathered from the members' own records, and the series may have further members that aren't given here. A pair of members is compared in the methods that have both. The methods disagree on it if two put it in opposite orders, each by more than any stated margin, and it's otherwise too close to tell if one is within that margin. Signs are counted likewise. A percentage is null where the mean size is within the margin. Agreement between methods doesn't show that they're right.", "quantities": [{"quantity": "the added specific resistance at 1.44 guests per nm², in fΩ m²", "methods_and_checks": ["Landauer transmission from plane-wave DFT, in r²SCAN, PBEsol, LAK (the meta-GGA of Lebeda, Aschebrock and Kümmel) and PBEsol+SOC (with spin–orbit coupling), across one flat, ordered boundary that r²SCAN relaxed from potentials' proposals. The resistance leaves out the perfect crystals' ballistic one. We found no usable measurement of what a known amount of an impurity adds to a boundary's resistance. On elemental metals' clean boundaries this method missed its lab check, as in earlier studies, since real polycrystals resisted up to several times as much. The guests are an ordered array, relaxed from the lowest site that a dilute search found."], "members": [{"member": "Ag", "note": "The clean boundary has 1.47 fΩ m² in r²SCAN. The methods differ by more than twofold on what the guest adds, so its size is unsettled. In r²SCAN and PBEsol and LAK and PBEsol+SOC this cell or the clean one lacks the second, refined self-consistent run, so their difference is less sure.", "r²SCAN": -0.18, "PBEsol": -0.18, "LAK": -0.19, "PBEsol+SOC": -0.01}, {"member": "Al", "note": "The clean boundary has 1.47 fΩ m² in r²SCAN. The methods differ by more than twofold on what the guest adds, so its size is unsettled. In r²SCAN and PBEsol and LAK and PBEsol+SOC this cell or the clean one lacks the second, refined self-consistent run, so their difference is less sure.", "r²SCAN": 0.15, "PBEsol": 0.1, "LAK": 0.28, "PBEsol+SOC": 0.14}, {"member": "B", "note": "The clean boundary has 1.47 fΩ m² in r²SCAN. In r²SCAN and PBEsol and LAK and PBEsol+SOC this cell or the clean one lacks the second, refined self-consistent run, so their difference is less sure.", "r²SCAN": -0.07, "PBEsol": -0.09, "LAK": -0.06, "PBEsol+SOC": -0.07}, {"member": "C", "note": "The clean boundary has 1.47 fΩ m² in r²SCAN. In r²SCAN and PBEsol and LAK and PBEsol+SOC this cell or the clean one lacks the second, refined self-consistent run, so their difference is less sure.", "r²SCAN": -0.11, "PBEsol": -0.11, "LAK": -0.11, "PBEsol+SOC": -0.08}, {"member": "Cl", "note": "The clean boundary has 1.47 fΩ m² in r²SCAN. In r²SCAN and PBEsol and LAK and PBEsol+SOC this cell or the clean one lacks the second, refined self-consistent run, so their difference is less sure.", "r²SCAN": -0.23, "PBEsol": -0.25, "LAK": -0.24, "PBEsol+SOC": -0.16}, {"member": "Co", "note": "The clean boundary has 1.47 fΩ m² in r²SCAN. In r²SCAN and PBEsol and LAK and PBEsol+SOC this cell or the clean one lacks the second, refined self-consistent run, so their difference is less sure.", "r²SCAN": -0.28, "PBEsol": -0.3, "LAK": -0.24, "PBEsol+SOC": -0.19}, {"member": "Cu", "note": "The clean boundary has 1.47 fΩ m² in r²SCAN. In r²SCAN and PBEsol and LAK and PBEsol+SOC this cell or the clean one lacks the second, refined self-consistent run, so their difference is less sure.", "r²SCAN": -0.17, "PBEsol": -0.21, "LAK": -0.15, "PBEsol+SOC": -0.16}, {"member": "F", "note": "The clean boundary has 1.47 fΩ m² in r²SCAN. In r²SCAN and PBEsol and LAK and PBEsol+SOC this cell or the clean one lacks the second, refined self-consistent run, so their difference is less sure.", "r²SCAN": -0.12, "PBEsol": -0.14, "LAK": -0.13, "PBEsol+SOC": -0.07}, {"member": "H", "note": "The clean boundary has 1.47 fΩ m² in r²SCAN. In r²SCAN and PBEsol and LAK and PBEsol+SOC this cell or the clean one lacks the second, refined self-consistent run, so their difference is less sure.", "r²SCAN": 0.03, "PBEsol": 0.02, "LAK": 0.07, "PBEsol+SOC": 0.02}, {"member": "Mg", "note": "The clean boundary has 1.47 fΩ m² in r²SCAN. In r²SCAN and PBEsol and LAK and PBEsol+SOC this cell or the clean one lacks the second, refined self-consistent run, so their difference is less sure.", "r²SCAN": -0.05, "PBEsol": -0.07, "LAK": -0.01, "PBEsol+SOC": 0.01}, {"member": "Mo", "note": "The clean boundary has 1.47 fΩ m² in r²SCAN. In r²SCAN and PBEsol and LAK and PBEsol+SOC this cell or the clean one lacks the second, refined self-consistent run, so their difference is less sure.", "r²SCAN": 0.0, "PBEsol": 0.01, "LAK": 0.01, "PBEsol+SOC": 0.02}, {"member": "N", "note": "The clean boundary has 1.47 fΩ m² in r²SCAN. In r²SCAN and PBEsol and LAK and PBEsol+SOC this cell or the clean one lacks the second, refined self-consistent run, so their difference is less sure.", "r²SCAN": -0.13, "PBEsol": -0.14, "LAK": -0.13, "PBEsol+SOC": -0.09}, {"member": "Ni", "note": "The clean boundary has 1.47 fΩ m² in r²SCAN. In r²SCAN and PBEsol and LAK and PBEsol+SOC this cell or the clean one lacks the second, refined self-consistent run, so their difference is less sure.", "r²SCAN": -0.24, "PBEsol": -0.26, "LAK": -0.24, "PBEsol+SOC": -0.18}, {"member": "O", "note": "The clean boundary has 1.47 fΩ m² in r²SCAN. The dilute search set a lower form aside, since the host changed in it or the guest left. In r²SCAN and PBEsol and LAK and PBEsol+SOC this cell or the clean one lacks the second, refined self-consistent run, so their difference is less sure.", "r²SCAN": -0.12, "PBEsol": -0.13, "LAK": -0.12, "PBEsol+SOC": -0.05}, {"member": "P", "note": "The clean boundary has 1.47 fΩ m² in r²SCAN. The methods differ by more than twofold on what the guest adds, so its size is unsettled. In r²SCAN and PBEsol and LAK and PBEsol+SOC this cell or the clean one lacks the second, refined self-consistent run, so their difference is less sure.", "r²SCAN": -0.04, "PBEsol": -0.08, "LAK": 0.0, "PBEsol+SOC": -0.08}, {"member": "Ru", "note": "The clean boundary has 1.47 fΩ m² in r²SCAN. In r²SCAN and PBEsol and LAK and PBEsol+SOC this cell or the clean one lacks the second, refined self-consistent run, so their difference is less sure.", "r²SCAN": 0.02, "PBEsol": -0.01, "LAK": 0.05, "PBEsol+SOC": 0.02}, {"member": "S", "note": "The clean boundary has 1.47 fΩ m² in r²SCAN. In r²SCAN and PBEsol and LAK and PBEsol+SOC this cell or the clean one lacks the second, refined self-consistent run, so their difference is less sure.", "r²SCAN": -0.23, "PBEsol": -0.24, "LAK": -0.27, "PBEsol+SOC": -0.16}, {"member": "Si", "note": "The clean boundary has 1.47 fΩ m² in r²SCAN. The methods differ by more than twofold on what the guest adds, so its size is unsettled. In r²SCAN and PBEsol and LAK and PBEsol+SOC this cell or the clean one lacks the second, refined self-consistent run, so their difference is less sure.", "r²SCAN": -0.08, "PBEsol": -0.12, "LAK": -0.04, "PBEsol+SOC": -0.13}, {"member": "Sn", "note": "The clean boundary has 1.47 fΩ m² in r²SCAN. The methods differ by more than twofold on what the guest adds, so its size is unsettled. In r²SCAN and PBEsol and LAK and PBEsol+SOC this cell or the clean one lacks the second, refined self-consistent run, so their difference is less sure.", "r²SCAN": 0.02, "PBEsol": -0.03, "LAK": 0.1, "PBEsol+SOC": 0.09}, {"member": "Ta", "note": "The clean boundary has 1.47 fΩ m² in r²SCAN. In r²SCAN and PBEsol and LAK and PBEsol+SOC this cell or the clean one lacks the second, refined self-consistent run, so their difference is less sure.", "r²SCAN": -0.01, "PBEsol": -0.04, "LAK": 0.01, "PBEsol+SOC": 0.01}, {"member": "Ti", "note": "The clean boundary has 1.47 fΩ m² in r²SCAN. In r²SCAN the guest hardly binds to this boundary, if at all, so it wouldn't gather there. Its site lies 0.0 Å from the plane. The methods differ by more than twofold on what the guest adds, so its size is unsettled. In r²SCAN and PBEsol and LAK and PBEsol+SOC this cell or the clean one lacks the second, refined self-consistent run, so their difference is less sure.", "r²SCAN": -0.06, "PBEsol": -0.09, "LAK": -0.05, "PBEsol+SOC": 0.02}], "agreement": {"margin": 0.044, "all methods": {"on_each_member's_sign": {"agree": 11, "disagree": 0, "too_close_to_tell": 10}, "on_each_pair's_order": {"agree": 127, "disagree": 11, "too_close_to_tell": 72}}, "PBEsol against r²SCAN": {"on_each_member's_sign": {"agree": 15, "disagree": 0, "too_close_to_tell": 6}, "on_each_pair's_order": {"agree": 160, "disagree": 0, "too_close_to_tell": 50}, "mean_difference": -0.0219, "mean_absolute_difference_as_percent_of_the_mean_size": 20.5, "mean_absolute_difference_in_changes_between_members_as_percent_of_their_mean_size": 15.0}, "LAK against r²SCAN": {"on_each_member's_sign": {"agree": 13, "disagree": 0, "too_close_to_tell": 8}, "on_each_pair's_order": {"agree": 165, "disagree": 0, "too_close_to_tell": 45}, "mean_difference": 0.021, "mean_absolute_difference_as_percent_of_the_mean_size": 24.8, "mean_absolute_difference_in_changes_between_members_as_percent_of_their_mean_size": 30.4}, "PBEsol+SOC against r²SCAN": {"on_each_member's_sign": {"agree": 12, "disagree": 0, "too_close_to_tell": 9}, "on_each_pair's_order": {"agree": 134, "disagree": 6, "too_close_to_tell": 70}, "mean_difference": 0.0381, "mean_absolute_difference_as_percent_of_the_mean_size": 43.6, "mean_absolute_difference_in_changes_between_members_as_percent_of_their_mean_size": 44.9}}}, {"quantity": "the added specific resistance at 2.87 guests per nm², in fΩ m²", "methods_and_checks": ["Landauer transmission from plane-wave DFT, in r²SCAN, PBEsol, LAK (the meta-GGA of Lebeda, Aschebrock and Kümmel) and PBEsol+SOC (with spin–orbit coupling), across one flat, ordered boundary that r²SCAN relaxed from potentials' proposals. The resistance leaves out the perfect crystals' ballistic one. We found no usable measurement of what a known amount of an impurity adds to a boundary's resistance. On elemental metals' clean boundaries this method missed its lab check, as in earlier studies, since real polycrystals resisted up to several times as much. The guests are an ordered array, relaxed from the lowest site that a dilute search found."], "members": [{"member": "Ag", "note": "The clean boundary has 1.47 fΩ m² in r²SCAN. The methods differ by more than twofold on what the guest adds, so its size is unsettled. In r²SCAN and PBEsol and LAK and PBEsol+SOC this cell or the clean one lacks the second, refined self-consistent run, so their difference is less sure.", "r²SCAN": 0.14, "PBEsol": 0.06, "LAK": 0.22, "PBEsol+SOC": 0.33}, {"member": "Al", "note": "The clean boundary has 1.47 fΩ m² in r²SCAN. The methods differ by more than twofold on what the guest adds, so its size is unsettled. In r²SCAN and PBEsol and LAK and PBEsol+SOC this cell or the clean one lacks the second, refined self-consistent run, so their difference is less sure.", "r²SCAN": 0.4, "PBEsol": 0.25, "LAK": 0.66, "PBEsol+SOC": 0.43}, {"member": "B", "note": "The clean boundary has 1.47 fΩ m² in r²SCAN. In r²SCAN and PBEsol and LAK and PBEsol+SOC this cell or the clean one lacks the second, refined self-consistent run, so their difference is less sure.", "r²SCAN": -0.08, "PBEsol": -0.1, "LAK": -0.07, "PBEsol+SOC": -0.09}, {"member": "C", "note": "The clean boundary has 1.47 fΩ m² in r²SCAN. The methods differ by more than twofold on what the guest adds, so its size is unsettled. In r²SCAN and PBEsol and LAK and PBEsol+SOC this cell or the clean one lacks the second, refined self-consistent run, so their difference is less sure.", "r²SCAN": -0.11, "PBEsol": -0.13, "LAK": -0.12, "PBEsol+SOC": -0.01}, {"member": "Cl", "note": "The clean boundary has 1.47 fΩ m² in r²SCAN. From its start at the searched site the grains slid by 0.0 Å, and neighbours' distances changed by up to 0.6 Å. So the boundary has changed its form, and the added resistance includes that. The methods differ by more than twofold on what the guest adds, so its size is unsettled. In r²SCAN and PBEsol and LAK and PBEsol+SOC this cell or the clean one lacks the second, refined self-consistent run, so their difference is less sure. An atom moved by 0.4 Å in the last relaxation, so this form differs from the bicrystal's.", "r²SCAN": -0.21, "PBEsol": -0.21, "LAK": -0.33, "PBEsol+SOC": -0.06}, {"member": "Co", "note": "The clean boundary has 1.47 fΩ m² in r²SCAN. In r²SCAN and PBEsol and LAK and PBEsol+SOC this cell or the clean one lacks the second, refined self-consistent run, so their difference is less sure.", "r²SCAN": -0.37, "PBEsol": -0.38, "LAK": -0.39, "PBEsol+SOC": -0.27}, {"member": "Cu", "note": "The clean boundary has 1.47 fΩ m² in r²SCAN. In r²SCAN and PBEsol and LAK and PBEsol+SOC this cell or the clean one lacks the second, refined self-consistent run, so their difference is less sure.", "r²SCAN": -0.28, "PBEsol": -0.3, "LAK": -0.29, "PBEsol+SOC": -0.25}, {"member": "F", "note": "The clean boundary has 1.47 fΩ m² in r²SCAN. From its start at the searched site the grains slid by 0.4 Å, and neighbours' distances changed by up to 0.5 Å. So the boundary has changed its form, and the added resistance includes that. The methods differ by more than twofold on what the guest adds, so its size is unsettled. In r²SCAN and PBEsol and LAK and PBEsol+SOC this cell or the clean one lacks the second, refined self-consistent run, so their difference is less sure.", "r²SCAN": -0.09, "PBEsol": -0.11, "LAK": -0.06, "PBEsol+SOC": 0.03}, {"member": "H", "note": "The clean boundary has 1.47 fΩ m² in r²SCAN. In r²SCAN and PBEsol and LAK and PBEsol+SOC this cell or the clean one lacks the second, refined self-consistent run, so their difference is less sure.", "r²SCAN": 0.07, "PBEsol": 0.04, "LAK": 0.13, "PBEsol+SOC": 0.05}, {"member": "Mg", "note": "The clean boundary has 1.47 fΩ m² in r²SCAN. The methods differ by more than twofold on what the guest adds, so its size is unsettled. In r²SCAN and PBEsol and LAK and PBEsol+SOC this cell or the clean one lacks the second, refined self-consistent run, so their difference is less sure.", "r²SCAN": -0.02, "PBEsol": -0.1, "LAK": 0.21, "PBEsol+SOC": 0.14}, {"member": "Mo", "note": "The clean boundary has 1.47 fΩ m² in r²SCAN. In r²SCAN and PBEsol and LAK and PBEsol+SOC this cell or the clean one lacks the second, refined self-consistent run, so their difference is less sure.", "r²SCAN": 0.0, "PBEsol": 0.0, "LAK": 0.01, "PBEsol+SOC": 0.03}, {"member": "N", "note": "The clean boundary has 1.47 fΩ m² in r²SCAN. The methods differ by more than twofold on what the guest adds, so its size is unsettled. In r²SCAN and PBEsol and LAK and PBEsol+SOC this cell or the clean one lacks the second, refined self-consistent run, so their difference is less sure.", "r²SCAN": -0.19, "PBEsol": -0.22, "LAK": -0.2, "PBEsol+SOC": -0.06}, {"member": "Ni", "note": "The clean boundary has 1.47 fΩ m² in r²SCAN. In r²SCAN and PBEsol and LAK and PBEsol+SOC this cell or the clean one lacks the second, refined self-consistent run, so their difference is less sure.", "r²SCAN": -0.42, "PBEsol": -0.42, "LAK": -0.46, "PBEsol+SOC": -0.31}, {"member": "O", "note": "The clean boundary has 1.47 fΩ m² in r²SCAN. The dilute search set a lower form aside, since the host changed in it or the guest left. The methods differ by more than twofold on what the guest adds, so its size is unsettled. In r²SCAN and PBEsol and LAK and PBEsol+SOC this cell or the clean one lacks the second, refined self-consistent run, so their difference is less sure.", "r²SCAN": -0.19, "PBEsol": -0.23, "LAK": -0.19, "PBEsol+SOC": -0.09}, {"member": "P", "note": "The clean boundary has 1.47 fΩ m² in r²SCAN. The methods differ by more than twofold on what the guest adds, so its size is unsettled. In r²SCAN and PBEsol and LAK and PBEsol+SOC this cell or the clean one lacks the second, refined self-consistent run, so their difference is less sure. An atom moved by 0.3 Å in the last relaxation, so this form differs from the bicrystal's.", "r²SCAN": 0.03, "PBEsol": -0.01, "LAK": 0.01, "PBEsol+SOC": 0.12}, {"member": "Ru", "note": "The clean boundary has 1.47 fΩ m² in r²SCAN. The methods differ by more than twofold on what the guest adds, so its size is unsettled. In r²SCAN and PBEsol and LAK and PBEsol+SOC this cell or the clean one lacks the second, refined self-consistent run, so their difference is less sure.", "r²SCAN": 0.07, "PBEsol": 0.02, "LAK": 0.13, "PBEsol+SOC": 0.09}, {"member": "S", "note": "The clean boundary has 1.47 fΩ m² in r²SCAN. The methods differ by more than twofold on what the guest adds, so its size is unsettled. In r²SCAN and PBEsol and LAK and PBEsol+SOC this cell or the clean one lacks the second, refined self-consistent run, so their difference is less sure.", "r²SCAN": -0.14, "PBEsol": -0.14, "LAK": -0.2, "PBEsol+SOC": -0.02}, {"member": "Si", "note": "The clean boundary has 1.47 fΩ m² in r²SCAN. In r²SCAN and PBEsol and LAK and PBEsol+SOC this cell or the clean one lacks the second, refined self-consistent run, so their difference is less sure.", "r²SCAN": -0.09, "PBEsol": -0.12, "LAK": -0.11, "PBEsol+SOC": -0.07}, {"member": "Sn", "note": "The clean boundary has 1.47 fΩ m² in r²SCAN. In r²SCAN and PBEsol and LAK and PBEsol+SOC this cell or the clean one lacks the second, refined self-consistent run, so their difference is less sure.", "r²SCAN": 0.2, "PBEsol": 0.15, "LAK": 0.28, "PBEsol+SOC": 0.29}, {"member": "Ta", "note": "The clean boundary has 1.47 fΩ m² in r²SCAN. The methods differ by more than twofold on what the guest adds, so its size is unsettled. In r²SCAN and PBEsol and LAK and PBEsol+SOC this cell or the clean one lacks the second, refined self-consistent run, so their difference is less sure.", "r²SCAN": -0.03, "PBEsol": -0.06, "LAK": 0.02, "PBEsol+SOC": 0.03}, {"member": "Ti", "note": "The clean boundary has 1.47 fΩ m² in r²SCAN. In r²SCAN the guest hardly binds to this boundary, if at all, so it wouldn't gather there. Its site lies 0.0 Å from the plane. The methods differ by more than twofold on what the guest adds, so its size is unsettled. In r²SCAN and PBEsol and LAK and PBEsol+SOC this cell or the clean one lacks the second, refined self-consistent run, so their difference is less sure.", "r²SCAN": -0.02, "PBEsol": -0.04, "LAK": 0.0, "PBEsol+SOC": 0.15}], "agreement": {"margin": 0.044, "all methods": {"on_each_member's_sign": {"agree": 11, "disagree": 1, "too_close_to_tell": 9}, "on_each_pair's_order": {"agree": 150, "disagree": 11, "too_close_to_tell": 49}}, "PBEsol against r²SCAN": {"on_each_member's_sign": {"agree": 14, "disagree": 0, "too_close_to_tell": 7}, "on_each_pair's_order": {"agree": 175, "disagree": 0, "too_close_to_tell": 35}, "mean_difference": -0.0343, "mean_absolute_difference_as_percent_of_the_mean_size": 22.9, "mean_absolute_difference_in_changes_between_members_as_percent_of_their_mean_size": 16.5}, "LAK against r²SCAN": {"on_each_member's_sign": {"agree": 16, "disagree": 0, "too_close_to_tell": 5}, "on_each_pair's_order": {"agree": 181, "disagree": 3, "too_close_to_tell": 26}, "mean_difference": 0.0276, "mean_absolute_difference_as_percent_of_the_mean_size": 38.1, "mean_absolute_difference_in_changes_between_members_as_percent_of_their_mean_size": 42.0}, "PBEsol+SOC against r²SCAN": {"on_each_member's_sign": {"agree": 13, "disagree": 0, "too_close_to_tell": 8}, "on_each_pair's_order": {"agree": 164, "disagree": 6, "too_close_to_tell": 40}, "mean_difference": 0.0852, "mean_absolute_difference_as_percent_of_the_mean_size": 58.7, "mean_absolute_difference_in_changes_between_members_as_percent_of_their_mean_size": 32.9}}}, {"quantity": "the added specific resistance at 5.75 guests per nm², in fΩ m²", "methods_and_checks": ["Landauer transmission from plane-wave DFT, in r²SCAN, PBEsol, LAK (the meta-GGA of Lebeda, Aschebrock and Kümmel) and PBEsol+SOC (with spin–orbit coupling), across one flat, ordered boundary that r²SCAN relaxed from potentials' proposals. The resistance leaves out the perfect crystals' ballistic one. We found no usable measurement of what a known amount of an impurity adds to a boundary's resistance. On elemental metals' clean boundaries this method missed its lab check, as in earlier studies, since real polycrystals resisted up to several times as much. The guests are an ordered array, relaxed from the lowest site that a dilute search found."], "members": [{"member": "Ag", "note": "The clean boundary has 1.47 fΩ m² in r²SCAN. In r²SCAN and PBEsol and LAK and PBEsol+SOC this cell or the clean one lacks the second, refined self-consistent run, so their difference is less sure. In the transmission's longer slab r²SCAN leaves a force of 0.11 eV/Å on a relaxed atom.", "r²SCAN": 0.38, "PBEsol": 0.29, "LAK": 0.6, "PBEsol+SOC": 0.45}, {"member": "Al", "note": "The clean boundary has 1.47 fΩ m² in r²SCAN. From its start at the searched site the grains slid by 0.4 Å, and neighbours' distances changed by up to 0.4 Å. So the boundary has changed its form, and the added resistance includes that. In r²SCAN and PBEsol and LAK and PBEsol+SOC this cell or the clean one lacks the second, refined self-consistent run, so their difference is less sure.", "r²SCAN": 1.03, "PBEsol": 0.73, "LAK": 1.39, "PBEsol+SOC": 0.81}, {"member": "B", "note": "The clean boundary has 1.47 fΩ m² in r²SCAN. In r²SCAN and PBEsol and LAK and PBEsol+SOC this cell or the clean one lacks the second, refined self-consistent run, so their difference is less sure.", "r²SCAN": 0.36, "PBEsol": 0.26, "LAK": 0.48, "PBEsol+SOC": 0.37}, {"member": "C", "note": "The clean boundary has 1.47 fΩ m² in r²SCAN. The methods differ by more than twofold on what the guest adds, so its size is unsettled. In r²SCAN and PBEsol and LAK and PBEsol+SOC this cell or the clean one lacks the second, refined self-consistent run, so their difference is less sure.", "r²SCAN": 0.53, "PBEsol": 0.34, "LAK": 0.78, "PBEsol+SOC": 0.73}, {"member": "Cl", "note": "The clean boundary has 1.47 fΩ m² in r²SCAN. The methods differ by more than twofold on what the guest adds, so its size is unsettled. In r²SCAN and PBEsol and LAK and PBEsol+SOC this cell or the clean one lacks the second, refined self-consistent run, so their difference is less sure.", "r²SCAN": 0.26, "PBEsol": 0.16, "LAK": 0.15, "PBEsol+SOC": 0.34}, {"member": "Co", "note": "The clean boundary has 1.47 fΩ m² in r²SCAN. In r²SCAN and PBEsol and LAK and PBEsol+SOC this cell or the clean one lacks the second, refined self-consistent run, so their difference is less sure.", "r²SCAN": -0.25, "PBEsol": -0.31, "LAK": -0.23, "PBEsol+SOC": -0.21}, {"member": "Cu", "note": "The clean boundary has 1.47 fΩ m² in r²SCAN. In r²SCAN and PBEsol and LAK and PBEsol+SOC this cell or the clean one lacks the second, refined self-consistent run, so their difference is less sure.", "r²SCAN": -0.46, "PBEsol": -0.46, "LAK": -0.53, "PBEsol+SOC": -0.4}, {"member": "F", "note": "The clean boundary has 1.47 fΩ m² in r²SCAN. From its start at the searched site the grains slid by 0.5 Å, and neighbours' distances changed by up to 0.6 Å. So the boundary has changed its form, and the added resistance includes that. In r²SCAN and PBEsol and LAK and PBEsol+SOC this cell or the clean one lacks the second, refined self-consistent run, so their difference is less sure.", "r²SCAN": 0.3, "PBEsol": 0.25, "LAK": 0.29, "PBEsol+SOC": 0.41}, {"member": "H", "note": "The clean boundary has 1.47 fΩ m² in r²SCAN. In r²SCAN and PBEsol and LAK and PBEsol+SOC this cell or the clean one lacks the second, refined self-consistent run, so their difference is less sure.", "r²SCAN": 0.05, "PBEsol": 0.02, "LAK": 0.1, "PBEsol+SOC": 0.03}, {"member": "Mg", "note": "The clean boundary has 1.47 fΩ m² in r²SCAN. In r²SCAN and PBEsol and LAK and PBEsol+SOC this cell or the clean one lacks the second, refined self-consistent run, so their difference is less sure.", "r²SCAN": 1.38, "PBEsol": 0.99, "LAK": 1.97, "PBEsol+SOC": 1.01}, {"member": "Mo", "note": "The clean boundary has 1.47 fΩ m² in r²SCAN. In r²SCAN and PBEsol and LAK and PBEsol+SOC this cell or the clean one lacks the second, refined self-consistent run, so their difference is less sure.", "r²SCAN": 0.0, "PBEsol": 0.0, "LAK": 0.0, "PBEsol+SOC": 0.05}, {"member": "N", "note": "The clean boundary has 1.47 fΩ m² in r²SCAN. The methods differ by more than twofold on what the guest adds, so its size is unsettled. In r²SCAN and PBEsol and LAK and PBEsol+SOC this cell or the clean one lacks the second, refined self-consistent run, so their difference is less sure.", "r²SCAN": 0.33, "PBEsol": 0.13, "LAK": 0.52, "PBEsol+SOC": 0.48}, {"member": "Ni", "note": "The clean boundary has 1.47 fΩ m² in r²SCAN. In r²SCAN and PBEsol and LAK and PBEsol+SOC this cell or the clean one lacks the second, refined self-consistent run, so their difference is less sure.", "r²SCAN": -0.48, "PBEsol": -0.48, "LAK": -0.54, "PBEsol+SOC": -0.42}, {"member": "O", "note": "The clean boundary has 1.47 fΩ m² in r²SCAN. The dilute search set a lower form aside, since the host changed in it or the guest left. The methods differ by more than twofold on what the guest adds, so its size is unsettled. In r²SCAN and PBEsol and LAK and PBEsol+SOC this cell or the clean one lacks the second, refined self-consistent run, so their difference is less sure.", "r²SCAN": -0.13, "PBEsol": -0.19, "LAK": -0.25, "PBEsol+SOC": 0.14}, {"member": "P", "note": "The clean boundary has 1.47 fΩ m² in r²SCAN. From its start at the searched site the grains slid by 0.4 Å, and neighbours' distances changed by up to 0.6 Å. So the boundary has changed its form, and the added resistance includes that. The methods differ by more than twofold on what the guest adds, so its size is unsettled. In r²SCAN and PBEsol and LAK and PBEsol+SOC this cell or the clean one lacks the second, refined self-consistent run, so their difference is less sure.", "r²SCAN": 0.26, "PBEsol": 0.15, "LAK": 0.25, "PBEsol+SOC": 0.43}, {"member": "Ru", "note": "The clean boundary has 1.47 fΩ m² in r²SCAN. In r²SCAN and PBEsol and LAK and PBEsol+SOC this cell or the clean one lacks the second, refined self-consistent run, so their difference is less sure.", "r²SCAN": 0.9, "PBEsol": 0.64, "LAK": 1.33, "PBEsol+SOC": 0.84}, {"member": "S", "note": "The clean boundary has 1.47 fΩ m² in r²SCAN. From its start at the searched site the grains slid by 1.3 Å, and neighbours' distances changed by up to 1.4 Å. So the boundary has changed its form, and the added resistance includes that. The methods differ by more than twofold on what the guest adds, so its size is unsettled. In r²SCAN and PBEsol and LAK and PBEsol+SOC this cell or the clean one lacks the second, refined self-consistent run, so their difference is less sure. In the transmission's longer slab r²SCAN leaves a force of 0.12 eV/Å on a relaxed atom.", "r²SCAN": 0.31, "PBEsol": 0.21, "LAK": 0.34, "PBEsol+SOC": 0.49}, {"member": "Si", "note": "The clean boundary has 1.47 fΩ m² in r²SCAN. From its start at the searched site the grains slid by 0.5 Å, and neighbours' distances changed by up to 0.7 Å. So the boundary has changed its form, and the added resistance includes that. In r²SCAN and PBEsol and LAK and PBEsol+SOC this cell or the clean one lacks the second, refined self-consistent run, so their difference is less sure.", "r²SCAN": 0.6, "PBEsol": 0.44, "LAK": 0.59, "PBEsol+SOC": 0.7}, {"member": "Sn", "note": "The clean boundary has 1.47 fΩ m² in r²SCAN. In r²SCAN and PBEsol and LAK and PBEsol+SOC this cell or the clean one lacks the second, refined self-consistent run, so their difference is less sure.", "r²SCAN": 0.62, "PBEsol": 0.44, "LAK": 0.73, "PBEsol+SOC": 0.82}, {"member": "Ta", "note": "The clean boundary has 1.47 fΩ m² in r²SCAN. The methods differ by more than twofold on what the guest adds, so its size is unsettled. In r²SCAN and PBEsol and LAK and PBEsol+SOC this cell or the clean one lacks the second, refined self-consistent run, so their difference is less sure.", "r²SCAN": 0.07, "PBEsol": 0.04, "LAK": 0.05, "PBEsol+SOC": 0.19}, {"member": "Ti", "note": "The clean boundary has 1.47 fΩ m² in r²SCAN. In r²SCAN the guest hardly binds to this boundary, if at all, so it wouldn't gather there. Its site lies 0.0 Å from the plane. The methods differ by more than twofold on what the guest adds, so its size is unsettled. In r²SCAN and PBEsol and LAK and PBEsol+SOC this cell or the clean one lacks the second, refined self-consistent run, so their difference is less sure.", "r²SCAN": 0.13, "PBEsol": 0.14, "LAK": 0.14, "PBEsol+SOC": 0.52}], "agreement": {"margin": 0.044, "all methods": {"on_each_member's_sign": {"agree": 17, "disagree": 1, "too_close_to_tell": 3}, "on_each_pair's_order": {"agree": 170, "disagree": 15, "too_close_to_tell": 25}}, "PBEsol against r²SCAN": {"on_each_member's_sign": {"agree": 18, "disagree": 0, "too_close_to_tell": 3}, "on_each_pair's_order": {"agree": 190, "disagree": 0, "too_close_to_tell": 20}, "mean_difference": -0.114, "mean_absolute_difference_as_percent_of_the_mean_size": 27.4, "mean_absolute_difference_in_changes_between_members_as_percent_of_their_mean_size": 23.0}, "LAK against r²SCAN": {"on_each_member's_sign": {"agree": 20, "disagree": 0, "too_close_to_tell": 1}, "on_each_pair's_order": {"agree": 193, "disagree": 2, "too_close_to_tell": 15}, "mean_difference": 0.0938, "mean_absolute_difference_as_percent_of_the_mean_size": 31.6, "mean_absolute_difference_in_changes_between_members_as_percent_of_their_mean_size": 38.5}, "PBEsol+SOC against r²SCAN": {"on_each_member's_sign": {"agree": 18, "disagree": 1, "too_close_to_tell": 2}, "on_each_pair's_order": {"agree": 177, "disagree": 9, "too_close_to_tell": 24}, "mean_difference": 0.0757, "mean_absolute_difference_as_percent_of_the_mean_size": 33.2, "mean_absolute_difference_in_changes_between_members_as_percent_of_their_mean_size": 33.0}}}]}